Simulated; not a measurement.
{"formula": "Tl5Se2Br", "space_group": "I4/mcm", "property": "band gap", "method": {"name": "HSE06, without phonons or spin–orbit coupling, but for the values that name the coupling", "program": "dft"}, "notes": ["The change that spin–orbit coupling makes to the gap is from HSE06 made self-consistent with it.", "In our tests on five halides of Tl or Pb, HSE06's gap with the coupling was 0.4 to 1.0 eV narrower than the measured one.", "The remaining notes are on the crystal's structure and ground state.", "The ground state's two gaps alone don't show whether spin–orbit coupling has inverted the bands."], "caution": "Some of these results are doubtful; see the notes after them.", "values": {"band_gap_eV": 0.52, "gap_type": "direct", "valence_top_at": "Γ", "conduction_bottom_at": "Γ", "least_direct_gap_eV": 0.52, "band_gap_with_spin_orbit_eV": 0.38, "least_direct_gap_with_spin_orbit_eV": 0.38}, "structure": {"cell": {"a": 8.618, "c": 12.935}, "sites": [["Tl", "4c", 0, 0, 0], ["Tl", "16l", 0.1472, 0.6472, 0.1461], ["Se", "8h", 0.3421, 0.8421, 0], ["Br", "4a", 0, 0, 0.25]], "relaxed_in": "r²SCAN+rVV10", "starting_structure": "a calculated one from the Materials Project"}, "ground_state": {"method": "r²SCAN+rVV10", "program": "dft", "energy_above_hull_meV_per_atom": 0, "band_gap_eV": 0.41, "band_gap_with_spin_orbit_eV": 0.27, "magnetic_order": "none"}, "notes_on_the_results": {"notes": ["In so narrow a gap the coupling may have inverted the bands, which this calculation doesn't check."], "on_the_method": {"known_error": "In our tests on 27 semiconductors to which it gave under 1 eV, HSE06 missed the measured gap by 0.2 eV on average."}}, "run_times": {"this_property": ["HSE06 single point with band energies (16 atoms, 75 k-points, bands at 4 k-points): 40 s on 32 vCPUs (AMD EPYC).", "HSE06 single point with band energies, 2 runs (16 atoms): 23 s (2×2×2 k-mesh, bands at 2 k-points) and 41 s (3×3×3 k-mesh, bands at 4 k-points) on 16 vCPUs (AMD EPYC).", "HSE06+SOC single point (16 atoms, 3×3×3 k-mesh): 1.7 min on 32 vCPUs (AMD EPYC).", "HSE06+SOC single point with band energies, 2 runs (16 atoms, 3×3×3 k-mesh, bands at 3 k-points): 4.4 to 4.5 min each on 32 vCPUs (Intel Xeon).", "Together these used 6.3 vCPU-hours."]}}